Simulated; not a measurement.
{"formula": "Ag2HgSnTe2S2", "space_group": "Fmm2", "property": "optical response and colour of a metal", "method": {"name": "r²SCAN+rVV10", "program": "dft", "known_error": "In our tests on 21 metals, its reflectance near 633 nm missed the measured one by 4 percentage points in the median, but by 19 to 28 in copper, TiN and AuAl₂, and in an earlier test by 38 in VN."}, "notes": ["The spectrum is that of independent particles, without local fields or spin–orbit coupling. The free electrons' damping isn't calculated, but taken as 0.1 eV. The transitions between bands are smeared by 0.1 eV, and their lifetimes, which would smooth peaks and dips, are left out.", "A reflectance is a flat surface's at normal incidence, and the colour is that of its mirror reflection in daylight. They and ε are means over polarisations. The film is free-standing and has that mean ε, and the sunlight is AM1.5G. The sphere is far smaller than the wavelength, and a value for a range is a mean over photon energy.", "r²SCAN+rVV10 puts the filled d bands of Ag too high, so any transitions from them begin too low, in a true metal by some tenths of an eV.", "The remaining notes are on the crystal's structure and ground state.", "r²SCAN+rVV10 puts Cu's and Ag's filled d levels too high, so such a compound's gap is typically 0.6 to 1.1 eV too narrow, and can close."], "caution": "Some of these results are doubtful; see the notes after them.", "values": {"unscreened_plasma_energy_of_free_electrons_eV": null, "polarisation_of_plasmon_and_onset": "none, as they are those of the mean ε", "lowest_plasmon_eV": null, "interband_onset_eV": null, "reflectance_percent": {"450 nm": 28, "550 nm": 29, "633 nm": 31, "650 nm": 31}, "permittivity_at_633_nm": {"ε1": 9.1, "ε2": 6.1}, "interband_ε2": {"0.5 eV": 2.1, "0.75 eV": 3.1, "1 eV": 4.1, "1.25 eV": 3.6, "1.5 eV": 3.9, "2 eV": 6.2, "3 eV": 5.1, "5 eV": 7.1}, "colour_CIELAB": {"L*": 61, "a*": 1, "b*": 3, "C*": 3}, "sunlight_absorbed_by_an_opaque_piece_percent": 71, "daylight_through_a_10_nm_film_percent": 52, "width_of_hyperbolic_range_eV": 0.0, "absorption_of_a_small_sphere_in_water_um2_per_um3": {"400 to 700 nm": 8.9, "700 to 1350 nm": 2.8}, "mean_interband_ε2_from_800_to_2500_nm": 3.5}, "structure": {"cell": {"a": 8.416, "b": 8.862, "c": 12.253}, "sites": [["Ag", "8b", 0.25, 0.25, 0], ["Hg", "4a", 0, 0, 0.2178], ["Sn", "4a", 0, 0, 0.7135], ["Te", "8c", 0, 0.2448, 0.8508], ["S", "8d", 0.2366, 0, 0.5963]], "relaxed_in": "r²SCAN+rVV10", "starting_structure": "a calculated one from the Open Quantum Materials Database"}, "ground_state": {"method": "r²SCAN+rVV10", "program": "dft", "energy_above_hull_meV_per_atom": 80, "magnetic_order": "none"}, "notes_on_the_results": {"notes": ["In this method it is a semimetal, whose few free carriers depend on how the Fermi level is smeared. Their plasma energy comes out about 0.3 eV (0.3 along a, 0.2 along b and 0.2 along c), which is too rough to count as a value, and the plasmon gets none either.", "Up to 8 eV, the mean ε₂ of the transitions between bands has local peaks of 6.4 at 2.1 eV, 8.2 at 4.5 eV and 9.0 at 5.8 eV. It is already over 1 at 0.3 eV, the lowest energy that is looked at, so no onset is given.", "At 633 nm, by axis, ε is 7.8 + 2.2i along a, 12 + 8.2i along b and 7.8 + 7.9i along c. Depending on the polarisation, it reflects 23% along a, 36% along b and 33% along c, a contrast of 13 points.", "The absorption of a small sphere of it in water has no strong, clear peak between 0.5 and 5 eV, but rises to 39 μm² per μm³ by 5 eV. The sphere's plasmon needs ε₁ near −3.5 and a small ε₂.", "From 6.10 eV to 6.20 eV, ε₁ is negative for one polarisation and positive for another. But to count as hyperbolic it has to be larger in size than ε₂ in both, and no such range is 0.05 eV wide. Within that stretch it comes nearest at 6.18 eV, where ε is 0.31 + 10i along a, −0.25 + 7.0i along b and −0.18 + 7.3i along c."]}, "run_times": {"this_property": ["r²SCAN+rVV10 single point with independent-particle optics (8 atoms, 245 k-points, 63 empty bands): 52 min on 4 vCPUs (AMD EPYC)."]}}